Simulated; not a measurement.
{"formula": "KCa7Si3O12F3", "space_group": "P31c", "property": "effective masses", "method": {"name": "r²SCAN without spin–orbit coupling or phonons, as the bare bands' conductivity masses, averaged over each edge's carriers at 300 K", "program": "The DFT code and BoltzTraP2 26.3.1", "known_error": "We have no test on bands as narrow as its holes', whose masses depend strongly on the functional, and whose real carriers often hop as small polarons, while in our tests the electrons' masses of 12 semiconductors were 8% off HSE06's."}, "notes": ["A carrier's mass is the harmonic mean over directions.", "The distance to the next band is the least at one k-point, among the states within 0.1 eV of the edge.", "A density-of-states mass gives the effective density of states at 300 K, and can lie under the conductivity mass where a band isn't parabolic.", "The remaining notes are on the crystal's structure and ground state.", "The gap in r²SCAN is typically 20 to 30% too narrow, by our tests."], "structure": {"cell": {"a": 10.794, "c": 6.606}, "sites": [["K", "2b", "1/3", "2/3", -0.0007], ["Ca", "2a", 0, 0, 0.036], ["Ca", "6c", 0.0616, 0.5179, 0.6381], ["Ca", "6c", 0.1754, 0.8046, 0.316], ["Si", "6c", 0.1529, 0.8158, 0.8391], ["O", "6c", 0.0321, 0.8587, 0.7796], ["O", "6c", 0.0557, 0.3419, 0.9635], ["O", "6c", 0.0738, 0.6704, 0.9761], ["O", "6c", 0.2173, 0.7699, 0.6475], ["F", "6c", 0.1524, 0.5638, 0.3077]], "relaxed_in": "r²SCAN", "starting_structure": "a measured one from the Crystallography Open Database"}, "values": {"electron_mass_mₑ": 0.61, "electron_masses_by_direction_mₑ": {"in the ab plane": 0.66, "along c": 0.53}, "electron_density_of_states_mass_mₑ": 0.6, "effective_density_of_conduction_states_at_300_K_per_cm3": 1.2e+19, "conduction_bottom_at": "Γ", "distance_to_the_next_conduction_band_eV": 1.12, "hole_mass_mₑ": 14, "hole_masses_by_direction_mₑ": {"in the ab plane": 37, "along c": 6.2}, "hole_density_of_states_mass_mₑ": 11, "effective_density_of_valence_states_at_300_K_per_cm3": 9.2e+20, "valence_top_at": "K", "distance_to_the_next_valence_band_eV": 0.0}, "ground_state": {"method": "r²SCAN", "program": "dft", "energy_above_hull_meV_per_atom": 0, "magnetic_order": "none"}, "run_times": {"this_property": ["r²SCAN single point with band energies, 6 runs (52 atoms, 24 k-points): from 14 s (bands at 1 k-point) to 5.4 min (bands at 320 k-points) on 16 vCPUs (AMD EPYC), summing to 12 min.", "BoltzTraP2, band interpolation and Boltzmann transport (52 atoms, 16 bands, 93 irreducible k-points): 6 s on 4 vCPUs (AMD EPYC).", "Together these used 3.2 vCPU-hours."]}}